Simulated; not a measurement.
{"formula": "MgNi4O8", "space_group": "R-3m", "property": "effective masses", "method": {"name": "r²SCAN+U without spin–orbit coupling or phonons, as the bare bands' conductivity masses, averaged over each edge's carriers at 300 K", "program": "The DFT code and BoltzTraP2 26.3.1", "known_error": "We have no test on magnets, whose masses depend strongly on the functional and the U."}, "notes": ["A carrier's mass is the harmonic mean over directions.", "The distance to the next band is the least at one k-point, among the states within 0.1 eV of the edge.", "The masses are averaged over magnetic domains.", "The moments are held in their order, which a real crystal may have lost at 300 K. Another order, even of nearly the same energy, can halve or double a heavy mass.", "These masses can depend strongly on the U, and with the same U two codes differed by a quarter in one of our tests. Real carriers in such a crystal may hop as small polarons, which are left out.", "The remaining notes are on the crystal's structure and ground state.", "In our tests on oxides of divalent Mn or Ni, the gap in r²SCAN with a U was mostly too narrow, by up to 1.8 eV.", "r²SCAN+U can choose the wrong magnetic order, or give one to a crystal that really has none."], "caution": "Some of these results are doubtful; see the notes after them.", "structure": {"cell": {"a": 5.65, "c": 14.647}, "sites": [["Mg", "3a", 0, 0, 0], ["Ni", "3b", 0, 0, 0.5], ["Ni", "9d", 0.5, 0, 0.5], ["O", "6c", 0, 0, 0.2312], ["O", "18h", 0.154, 0.846, 0.098]], "relaxed_in": "r²SCAN+U (U = 2.4 eV on Ni)", "starting_structure": "a calculated one from the Materials Project"}, "values": {"electron_mass_mₑ": 1.5, "electron_masses_by_direction_mₑ": {"in the ab plane": 1.4, "along c": 1.7}, "electron_density_of_states_mass_mₑ": 2.4, "effective_density_of_conduction_states_at_300_K_per_cm3": 9.6e+19, "distance_to_the_next_conduction_band_of_its_spin_eV": 0.0, "hole_mass_mₑ": 2.4, "hole_masses_by_direction_mₑ": {"in the ab plane": 1.8, "along c": 8.3}, "hole_density_of_states_mass_mₑ": 4.7, "effective_density_of_valence_states_at_300_K_per_cm3": 2.5e+20, "distance_to_the_next_valence_band_of_its_spin_eV": 0.26}, "ground_state": {"method": "r²SCAN+U", "program": "dft", "energy_above_hull_meV_per_atom": 55, "magnetic_order": "antiferromagnetic"}, "notes_on_the_results": {"notes": ["The gap of these bands, 0.78 eV, is well under HSE06's, 1.94, but HSE06 can overstate the gaps of such compounds, so either may be the nearer.", "The magnetic cell is twice as large as the crystal's primitive cell. That folds the bands, so the next band can be the same one, brought from another wavevector."]}, "run_times": {"this_property": ["r²SCAN+U single point with band energies, 5 runs (26 atoms, 216 k-points, spin-polarised): from 63 s (bands at 63 k-points) to 5.2 min (bands at 320 k-points) on 16 vCPUs, summing to 13 min.", "BoltzTraP2, band interpolation and Boltzmann transport (26 atoms, 16 bands, 570 irreducible k-points): 8 s on 4 vCPUs (AMD EPYC).", "Together these used 3.4 vCPU-hours."]}}